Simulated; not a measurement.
{"formula": "SrCa2SnO", "space_group": "P4/mmm", "property": "electric field gradients and quadrupole couplings", "method": {"name": "r²SCAN", "program": "dft", "known_error": "In our tests on 74 crystals, 83 quadrupole couplings of various elements lay typically 10% from the measured ones, and within 25% four times in five, though small ones can be far off."}, "notes": ["The gradients are for atoms at rest. Vzz is the tensor's principal value of largest size. A coupling is the size of eQVzz/h, for the isotope's tabulated quadrupole moment Q (Stone, IAEA, INDC(NDS)-0833, 2021).", "Spin–orbit coupling is left out, which can move the gradients at and beside Sn. In our tests it moved some heavy elements' by next to nothing, and Bi's in Bi₂Se₃ by over half."], "caution": "Some of these results are doubtful; see the notes after them.", "values": {"sites": {"Sr": {"Vzz_1e21_V_per_m2": -5.57, "asymmetry": 0.0, "isotope": "87Sr", "quadrupole_coupling_size_MHz": 41.1, "highest_NQR_line_MHz": 6.84}, "Ca": {"Vzz_1e21_V_per_m2": -3.18, "asymmetry": 0.02, "isotope": "43Ca", "quadrupole_coupling_size_MHz": 3.13, "highest_NQR_line_MHz": 0.672}, "Sn": {"Vzz_1e21_V_per_m2": 6.12, "asymmetry": 0.0}, "O": {"Vzz_1e21_V_per_m2": -1.91, "asymmetry": 0.0, "Vzz_axis": "along c (towards a neighbouring Sr)", "isotope": "17O", "quadrupole_coupling_size_MHz": 1.18, "highest_NQR_line_MHz": 0.355}}}, "structure": {"cell": {"a": 4.885, "c": 5.039}, "sites": [["Sr", "1a", 0, 0, 0], ["Ca", "2e", 0, 0.5, 0.5], ["Sn", "1c", 0.5, 0.5, 0], ["O", "1b", 0, 0, 0.5]], "relaxed_in": "r²SCAN", "starting_structure": "a calculated one, made by putting other elements into a structure from the Materials Project or the Crystallography Open Database and relaxing it with the learned potential PET-OMat"}, "ground_state": {"method": "r²SCAN", "program": "dft", "energy_above_hull_meV_per_atom": 29, "magnetic_order": "none"}, "notes_on_the_results": {"notes": ["By Löwdin's projections, O's p orbital along the axis of Vzz holds 1.70 electrons, and the two across it 1.67 each on average. These counts move charge from anions to cations, so they compare only between sites with like neighbours, and to about 0.03 electron. In our tests an imbalance of under 0.2 electron followed the gradient poorly.", "At Sr, Ca and Sn, a coarser mesh of k-points may change the gradient by up to a quarter, or by 0.04 × 10²¹ V/m² where it is small.", "The remaining notes are on the crystal's structure and ground state.", "The ground state's bands, in r²SCAN, touch or overlap only slightly, and that functional can close a real gap."]}, "run_times": {"this_property": ["r²SCAN single point with electric field gradients, 2 runs (5 atoms): 12 s (1,458 k-points) and 25 s (3,168 k-points) on 4 vCPUs (AMD EPYC).", "r²SCAN single point (5 atoms, 686 k-points): 11 s on 4 vCPUs (AMD EPYC).", "Together these used 3.2 vCPU-minutes."]}}